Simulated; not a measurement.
{"formula": "CaLa2In3", "space_group": "P-3m1", "property": "orbital make-up of the electronic states", "method": {"name": "r²SCAN, with Löwdin's projections of the states", "program": "our DFT code", "known_error": "In our tests on 61 crystals, our DFT code and VASP agreed within 0.05 eV on a centre and 1 point on a share nine times in ten, but another choice of orbitals often changes a share by 10 to 60% of itself, and typically moves a centre by 0.1 eV, or by 0.3 for an early metal's d and 0.7 for a metal's p."}, "notes": ["Our DFT code projects the states on free atoms' orbitals, made orthogonal by Löwdin's method, and our own script averages over energy, so counts and shares are approximate.", "A shell's centre is the mean energy of the middle 80% of its filled states, over all its element's atoms, and its marks are the means around their 10% and 90% points. Its count includes its share of the bonds, so a formally empty shell has one too.", "Energies are from the Fermi level, and states are counted down to −12 eV, or −17 for La 5d, In 5s and In 5p. A shell may have gaps between its marks, so its centre is a mean and needn't be a level. Weight in a distant band can pull a mark far out, and the centre too.", "Densities of states are of both spins, and are converged to about 5%, except beside narrow peaks and in dips. Those at the Fermi level are averaged over about 0.1 eV, so beside a steep edge they take in its tail.", "The rest of the states lies in shells that aren't named, such as most elements' outer s, or in no orbital, as between the atoms. Most metals' empty p shells aren't projected on, so their neighbours' counts and shares take in part of that weight.", "The empty d shell of Ca is projected on for the shares, and not for the counts.", "The d shells of Ca and La are wide enough to take in part of the neighbours' states, so their weight in the filled states and at the Fermi level can be too high.", "The f shell of La is empty in the free atom, so its count is mixed in from other states, and its weight in the filled states and at the Fermi level depends much on the projection.", "These states are calculated without spin–orbit coupling, which would split In 5p."], "values": {"filled_shells": {"La 5d": {"electrons_per_atom": 2.3, "centre_eV": -1.94, "lower_mark_eV": -5.4, "upper_mark_eV": -0.3}, "La 4f": {"electrons_per_atom": 0.1, "centre_eV": -0.94, "lower_mark_eV": -3.1, "upper_mark_eV": -0.1}, "In 5s": {"electrons_per_atom": 1.3, "centre_eV": -5.41, "lower_mark_eV": -6.4, "upper_mark_eV": -3.4}, "In 5p": {"electrons_per_atom": 2.2, "centre_eV": -1.55, "lower_mark_eV": -3.9, "upper_mark_eV": -0.4}}, "states_at_the_fermi_level_per_eV_per_atom": 0.58, "mean_states_per_eV_per_atom_in_ranges_from_the_fermi_level": {"−1.5 to 0 eV": 0.66, "−0.3 to 0 eV": 0.62, "0 to 0.3 eV": 0.56, "0 to 1.5 eV": 1.11}, "shares_at_the_fermi_level_percent": {"La 5d": 43, "In 5p": 32, "Ca 3d": 12, "La 4f": 6, "In 5s": 4, "the rest": 4}, "states_at_the_fermi_level_per_eV_per_atom_of_its_element": {"Ca 3d": 0.4, "La 5d": 0.74, "La 4f": 0.11, "In 5s": 0.04, "In 5p": 0.37}}, "structure": {"cell": {"a": 5.54, "c": 13.655}, "sites": [["Ca", "2d", "1/3", "2/3", 0.1673], ["La", "1a", 0, 0, 0], ["La", "1b", 0, 0, 0.5], ["La", "2d", "1/3", "2/3", 0.6752], ["In", "2c", 0, 0, 0.2485], ["In", "2d", "1/3", "2/3", 0.4172], ["In", "2d", "1/3", "2/3", 0.9189]], "relaxed_in": "r²SCAN", "starting_structure": "a calculated one from the Alexandria database"}, "ground_state": {"method": "r²SCAN", "program": "our DFT code", "energy_above_hull_meV_per_atom": 11, "magnetic_order": "none"}, "notes_on_the_results": {"notes": ["Within 1.5 eV of the Fermi level the density of states, per eV and atom and averaged over about 0.1 eV, is highest (2.17) at the upper end of that range. Within 1.5 eV of the Fermi level it is lowest (0.53) at +0.10 eV."]}, "run_times": {"this_property": ["Our DFT code, r²SCAN single point with density of states, 2 runs (12 atoms, 192 k-points, 980-point k-mesh for the density of states): 28 to 31 s each on 16 vCPUs (AMD EPYC).", "Of these, the runs added for the analysis of the shells (methods run: r²SCAN) used 7.5 vCPU-minutes.", "Of these, the runs added for the analysis of the Fermi level (methods run: r²SCAN) used 8.3 vCPU-minutes.", "A calculation may also rest on runs that weren't added for it."]}}